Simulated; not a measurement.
{"film": "amorphous In–Ga oxide (In:Ga = 1:1)", "defect": "an oxygen vacancy", "method": "Plane-wave PAW DFT in VASP 6.6.1, with the potentials In_d, Ga_d_GW, Zn, O and H, at 450 eV, in a periodic amorphous cell of about 72 metal atoms, made self-consistent at the one k-point (¼, ¼, ¼). Each run begins with a rough one in PBEsol, which in a charged cell gives a BRMIX warning, as it starts from neutral atoms. Every run is a single point at a structure that r²SCAN relaxed in our DFT code, in a cell that a learned potential had quenched. A defect's structure is a minimum from a search about one site. It needn't be the lowest there, nor its charge the stable one. The cell has one defect for about 100 O, and a uniform background cancels any charge. Its O are matched to the perfect film's by the least movement, which also names any vacant site, and a distance from the defect is from the nearest of that site and its H. r²SCAN and LAK are meta-GGAs, and HSE06 is a screened hybrid. A shift is a core electron's binding energy, as XPS sees it, less its element's mean in the perfect cell. An initial-state shift has no hole, and is that of the depth of r²SCAN's 1s level, for the metals too. A shift with the hole comes from the cost in total energy of taking an electron from one atom's O 1s, In 3d, Ga 2p or Zn 2p shell and out of the cell, while the valence electrons relax, without spin, and the atoms and the other core electrons are held. That cost less the 1s level's depth is set against its mean over eight O, or two atoms of that metal, drawn at random from the perfect cell, and the difference is added to the initial-state shift. A defect's cell is aligned with the perfect one on the levels of the half of the atoms that lie furthest from the defect. The atoms described are any hydroxyl's O, the nearest metal to any H on metal and, where electrons are trapped, the nearby metal or pair of metals whose spheres gain most s electrons in r²SCAN. Beside an H, those must also match the metals that hold the electrons in our DFT code. If that leaves no O or no metal, the most changed one is added, which is that within 4 Å whose 1s level the defect moves most, up or down. In, Ga and Zn count as bonded to O within 2.65, 2.35 and 2.5 Å, and to H within 2.45, 2.2 and 2.25, and H to O within 1.3.", "film's_making": "The film is modelled by 8 cubic, periodic and stoichiometric cells of 180 atoms, with no surface and no hydrogen of their own. A learned potential cooled each from a melt, at 10 K/ps from 1,900 to 700 K, at no pressure. r²SCAN relaxed the cells to zero pressure, though a cube keeps a shear stress of about 1 GPa, and aged them: it put a vacancy (neutral, and +2) or a proton at each O, or a hydride beside each metal atom, relaxed, undid that and relaxed again, and kept any form that was over 0.04 eV lower with no O–O or metal–metal bond. A wider search can still find lower ones. A sputtered or ALD film isn't made so, and its structure may differ.", "known_errors": "An initial-state shift can have the wrong sign beside a defect: in our first 450 or so defects, r²SCAN's hole added 0.4 to 1.0 eV at a hydroxyl, and took 0.3 to 1.0 eV from a metal with trapped electrons, 0.2 ± 0.1 from a hydride's metal and 0.1 ± 0.2 from an O beside a vacancy. Beside a charged defect that was alone, with no free carriers, the shifts would be roughly 0.2 eV higher for each positive charge and lower for each negative one, which can be 100% of them, and that isn't added. The few drawn atoms leave the zero of the shifts with a hole unsure by about 0.04 eV, or 8% of a shift of 0.5 eV. In five defects' cells, a cutoff of 600 eV or four k-points moved r²SCAN's shifts by at most 0.01 eV, or 2% of their mean size. Between gases, such shifts were within about 5% of those of PySCF with all electrons, though each metal had only two or three gases. No larger cell was tried, and no second code has repeated a film.", "lab_check": "Against hydroxyls' measured O 1s shifts in eight crystalline hydroxides and oxyhydroxides, r²SCAN's were 14% (0.16 eV) off on average, mostly too small, which passes our bar of 25%. LAK's and HSE06's were 12% off. In amorphous InGaZnO₄, ZnGa₂O₄ and ZnAl₂O₄, seven separations of O 1s from a metal's line, less the same in that metal's own oxide, were 92% (0.23 eV) off in r²SCAN, which misses that bar, though the sources themselves scatter by 0.1 to 0.3 eV. The shifts of metal–metal bonds in GaSe and InSe had the right sign and were 33% too small, but are too few for a test. No shift at a vacancy or a hydride was checked.", "series": "XPS shifts: oxygen vacancies in amorphous In–Ga oxide (In:Ga = 1:1)", "cell": {"name": "cell 5, site 99", "atoms_with_no_defect": "In36 Ga36 O108", "side_Å": 13.21, "film's_density_g/cm³": 6.02}, "charge": "+2", "metals_about_the_vacant_site_in_the_perfect_film": "In2Ga2", "atoms_within_4_Å_of_the_defect_or_described_below,_by_their_numbers_in_this_cell,_xyz_in_Å": "the vacant site: 0.00 0.00 0.00; O 73: 0.80 1.12 -1.19; Ga 36: 1.41 -0.58 -1.35; O 100: 0.74 -1.90 -0.27; Ga 41: 0.47 1.92 0.83; O 150: -1.37 1.64 0.78; In 19: -0.65 -1.99 1.27; In 33: -2.47 0.29 -0.37; O 158: 2.03 0.99 1.31; O 131: -0.18 -0.27 2.64; O 110: -1.74 -1.03 -1.84; O 113: -2.51 -1.35 0.92; Ga 67: 1.65 -0.16 2.70; O 81: 3.12 -1.18 -1.09; O 163: 0.29 3.51 -0.29; Ga 61: 1.03 2.82 -1.86; O 170: 1.34 -1.05 -3.18; O 135: -2.52 1.84 -1.94; In 30: -1.79 3.30 -0.47; O 72: 2.61 -1.67 2.30; O 169: 0.61 3.00 2.49; O 119: -1.31 -3.77 0.02; In 34: -1.96 0.15 -3.48", "about_this_form": ["A wider search in r²SCAN has since found a lower form at this site and charge."], "atoms": [{"line": "O 1s of atom 150", "is": "the most changed O within 4 Å", "neighbours_(and_how_many_O_each_metal_has)": "Ga at 1.87 Å (5 O), In at 2.09 Å (5 O), In at 2.12 Å (5 O)", "from_the_defect_Å": 2.28, "in_the_perfect_film": "Ga at 1.93 Å (6 O), In at 2.09 Å (5 O), In at 2.12 Å (6 O)", "moved_from_there_Å": 0.53, "initial-state_shift_in_r²SCAN_eV": -0.14, "of_which_the_change_from_the_perfect_film_eV": 0.58, "shift_with_the_hole_eV": {"r²SCAN": -0.16, "LAK": -0.15, "HSE06": -0.16}}, {"line": "Ga 2p of atom 41", "is": "the most changed metal within 4 Å", "neighbours": "O at 1.87, 1.87, 1.95, 1.98 and 2.20 Å; nearest metal Ga at 2.89 Å", "from_the_defect_Å": 2.14, "in_the_perfect_film": "O at 1.93, 1.95, 2.00, 2.01, 2.03 and 2.16 Å; nearest metal Ga at 2.83 Å", "moved_from_there_Å": 0.62, "initial-state_shift_in_r²SCAN_eV": 0.09, "of_which_the_change_from_the_perfect_film_eV": 0.55, "shift_with_the_hole_eV": {"r²SCAN": 0.04, "LAK": 0.12, "HSE06": 0.04}}], "other_atoms_within_4_Å": {"columns": "the atom (and its neighbours), its distance from the defect in Å, its initial-state shift in r²SCAN, and the change in that from the perfect film, in eV", "rows": ["O 73 (Ga3, was InGa3) 1.82 0.33 -0.10", "Ga 36 (4 O, was 5 O) 2.03 0.00 0.11", "O 100 (In2Ga) 2.05 0.11 0.34", "In 19 (5 O, was 6 O) 2.45 -0.08 -0.03", "In 33 (5 O, was 6 O) 2.51 -0.12 0.26", "O 158 (InGa2, was InGa3) 2.60 -0.02 0.42", "O 131 (In2Ga, was In2Ga2) 2.66 -0.12 -0.15", "O 110 (In3) 2.74 0.12 0.32", "O 113 (In3) 2.99 -0.50 0.31", "Ga 67 (4 O) 3.17 -0.16 0.06", "O 81 (InGa2) 3.51 0.10 0.13", "O 163 (InGa2) 3.53 -0.08 0.17", "Ga 61 (4 O) 3.54 -0.03 0.10", "O 170 (Ga3) 3.60 0.69 0.49", "O 135 (In5) 3.68 0.36 0.16", "In 30 (5 O) 3.78 -0.07 0.07", "O 72 (In2Ga) 3.85 -0.01 0.21", "O 169 (Ga3) 3.95 0.42 0.31", "O 119 (In2Ga) 3.99 -0.05 -0.01", "In 34 (5 O, was 6 O) 4.00 0.42 0.21"]}, "initial-state_shifts_in_r²SCAN_of_the_cell's_107_O": {"mean_change_from_the_perfect_film_of_the_14_within_4_Å_eV": 0.23, "greatest_eV": {"here": 1.03, "at_the_same_sites_in_the_perfect_film": 0.98}, "number_over_+0.8_eV": {"here": 5, "at_the_same_sites_in_the_perfect_film": 2}}, "rough_addition_to_the_shifts_beside_the_defect_if_it_were_alone,_with_no_background_or_free_carriers,_as_a_point_charge_in_the_film's_calculated_static_permittivity_eV": 0.39, "mean_seconds_for_one_hole_on_16_vCPUs,_with_the_last_two_starting_from_r²SCAN's_orbitals": {"the start in PBEsol": 422, "r²SCAN": 751, "LAK": 914, "HSE06": 2983}, "run_times": ["r²SCAN ground state, with core levels and field gradients, in VASP, 2 runs (179 to 180 atoms): 792 to 803 s each on 16 vCPUs (AMD EPYC, Intel Xeon).", "single points with a core hole in r²SCAN, then LAK, then HSE06, in VASP, 2 runs (179 atoms): 3,837 to 6,309 s each on 16 vCPUs (AMD EPYC).", "LAK ground state, with core levels and field gradients, in VASP (179 atoms): 1,027 s on 16 vCPUs (AMD EPYC).", "HSE06 ground state, with core levels and field gradients, in VASP (179 atoms): 2,200 s on 16 vCPUs (AMD EPYC)."]}